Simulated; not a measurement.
{"formula": "ZnBeSi2N4", "space_group": "I-4", "property": "surface energy and band edges", "of": {"face": "(1 0 2)", "terminations": ["ZnBeSi2N3, with N at 0.16 Å beneath it as cut", "N, with ZnBeSi2N3 at 0.16 Å beneath it as cut"]}, "method": {"name": "r²SCAN on a slab, with HSE06 for the band edges that are marked so", "program": "dft", "known_error": "In our tests on ten faces, ionisation energies were on average 0.4 eV off in HSE06 and 0.8 in r²SCAN, and up to 1.1 and 1.7 too low (MgO), and seven faces' affinities 0.3 and 0.4 eV off on average, and up to 0.9 and 1.2; the surface energy is untested."}, "notes": ["The band edges are the crystal's own, and leave out the face's states in the gap, which either side may hold.", "The cut breaks 8.0 Si–N (1.74 to 1.76 Å), 4.0 Be–N (1.82 Å) and 4.0 Zn–N (1.98 Å) bonds per nm², for the two new faces together.", "The slab's two sides differ, so its energy and stress are their means, and any pair of numbers is in the order of the terminations.", "The slab is bare and stoichiometric. A learned potential (PET-OMat) chose its cut and starting positions, from which r²SCAN relaxed it, with its middle held. A reconstruction may have been missed.", "The remaining notes are on the crystal's structure and ground state.", "The gap in r²SCAN is typically 20 to 30% too narrow, by our tests."], "caution": "Some of these results are doubtful; see the notes after them.", "structure": {"cell": {"a": 4.24, "c": 8.256}, "sites": [["Zn", "2a", 0, 0, 0], ["Be", "2c", 0, 0.5, 0.25], ["Si", "2b", 0, 0, 0.5], ["Si", "2d", 0, 0.5, 0.75], ["N", "8g", 0.219, 0.2311, 0.6336]], "relaxed_in": "r²SCAN", "starting_structure": "a calculated one from the Open Quantum Materials Database", "slab": {"atoms": 88, "thickness_A": 16.3, "surface_cell": {"a": 4.24, "b": 11.84, "gamma": 90.0}}}, "values": {"mean_surface_energy_J_per_m2": 2.48, "ionisation_energy_eV": [6.6, 6.69], "electron_affinity_eV": [2.56, 2.65], "ionisation_energy_hse06_eV": [7.19, 7.27], "electron_affinity_hse06_eV": [2.4, 2.48], "filled_surface_states_above_valence_top_eV": 1.29, "empty_surface_states_below_conduction_bottom_eV": 0.58, "mean_tensile_surface_stress_averaged_over_directions_N_per_m": -0.5, "outer_atoms_move_out_from_slab_middle_A": [{"N": {"least": -0.08, "greatest": 0.08}, "Zn": -0.01, "Be": -0.3, "Si": -0.25}, {"N": 0.06}]}, "ground_state": {"method": "r²SCAN", "program": "dft", "energy_above_hull_meV_per_atom": 51, "magnetic_order": "none"}, "notes_on_the_results": {"notes": ["The face's states suggest that broken Si–N bonds are left dangling, and a face that rebonds can have a far lower energy and other band edges."]}, "run_times": {"this_property": ["The learned potential PET-OMat, first guess at the structure, which DFT may not use (8 atoms): 8 s on 4 vCPUs (AMD EPYC).", "The learned potential PET-OMat, screening and relaxations of candidate slabs, 4 runs (at most 128 atoms): from 69 s (1 face) to 5.8 min (13 faces) on 16 vCPUs, summing to 11 min.", "r²SCAN single point, 14 runs: from 12 s (56 atoms, 6 k-points, cell with vacuum) to 3.6 min (40 atoms, 143 k-points, cell with vacuum) on 16 vCPUs, summing to 14 min.", "r²SCAN single point, 4 runs: from 8 s (8 atoms, 160 k-points) to 16 s (32 atoms, 9 k-points, cell with vacuum) on 4 vCPUs (AMD EPYC), summing to 48 s.", "r²SCAN single point, 2 runs (8 atoms): 6 s (144 k-points) and 12 s (170 k-points) on 4 vCPUs (AMD EPYC).", "r²SCAN single point, 2 runs: 14 s (8 atoms, 2,574 k-points) and 20 s (32 atoms, 16 k-points, cell with vacuum) on 16 vCPUs.", "r²SCAN relaxation in a fixed cell (32 atoms, 16 k-points, cell with vacuum, 5 steps): 28 s on 4 vCPUs (Intel Xeon 6975P-C).", "r²SCAN relaxation in a fixed cell, 3 runs (cell with vacuum, 5 steps): from 20 s (56 atoms, 8 k-points) to 40 s (88 atoms, 8 k-points) on 16 vCPUs (AMD EPYC), summing to 82 s.", "r²SCAN single point with band energies, 2 runs (cell with vacuum): 42 s (48 atoms, 16 k-points, bands at 38 k-points) and 1.8 min (88 atoms, 10 k-points, bands at 26 k-points) on 16 vCPUs (AMD EPYC).", "r²SCAN single point with band energies, 2 runs (8 atoms, bands at 1 k-point): 4 s (75 k-points) and 4 s (5×5×5 k-mesh) on 4 vCPUs (AMD EPYC).", "HSE06 single point with band energies (8 atoms, 75 k-points, bands at 3 k-points): 9 s on 16 vCPUs (AMD EPYC).", "HSE06 single point, 2 runs (cell with vacuum): 30 s (32 atoms, 9 k-points) and 57 s (56 atoms, 6 k-points) on 16 vCPUs (AMD EPYC).", "Together these used 8.4 vCPU-hours.", "These runs were for 5 cuts of its faces together."]}}